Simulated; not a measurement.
{"formula": "HfSiP", "space_group": "P4/nmm", "property": "plasma frequency and Fermi velocity", "method": {"name": "r²SCAN", "program": "The DFT code and BoltzTraP2 26.3.1", "known_error": "In our tests on 28 metals, its plasma frequencies missed the measured ones by 13% in the median and were mostly too high, most of all in the magnets Fe and FeSn, at 1.7 and 2.6 times the measured."}, "notes": ["BoltzTraP2 interpolated the bands from 1260 irreducible k-points. The sums over the Fermi surface are at 300 K, without spin–orbit coupling. The plasma frequency is Drude's, unscreened. All electrons are taken to have one mean free path λ, which isn't calculated. Correlations that make electrons heavier are left out."], "values": {"plasma_frequency_eV": 5.44, "rms_fermi_velocity_1e5_m_per_s": 8.25, "resistivity_times_mean_free_path_1e-16_ohm_m2": 14.5, "lowest_plasma_frequency_eV": 2.59, "highest_plasma_frequency_eV": 6.41, "resistivity_times_mean_free_path_along_best_axis_1e-16_ohm_m2": 10.7, "resistivity_times_mean_free_path_along_worst_axis_1e-16_ohm_m2": 49.2}, "structure": {"origin_choice": 2, "cell": {"a": 3.514, "c": 8.11}, "sites": [["Hf", "2c", 0.25, 0.25, 0.2738], ["Si", "2a", 0.75, 0.25, 0], ["P", "2c", 0.25, 0.25, 0.6153]], "relaxed_in": "r²SCAN", "starting_structure": "a calculated one from the Alexandria database"}, "ground_state": {"method": "r²SCAN", "program": "dft", "energy_above_hull_meV_per_atom": 139, "magnetic_order": "none"}, "notes_on_the_results": {"notes": ["The plasma frequency is 6.41 eV in the ab plane and 2.59 along c, with a root mean square of 5.44. On their own k-mesh, these sums have 0.28 states per eV and atom at the Fermi level.", "The resistivity times λ is 10.7 × 10⁻¹⁶ Ω m² in the ab plane and 49.2 along c, with a harmonic mean of 14.5."]}, "run_times": {"this_property": ["r²SCAN single point with band energies, 5 runs (6 atoms, 432 k-points): from 11 s (bands at 84 k-points) to 28 s (bands at 320 k-points) on 4 vCPUs (Intel Xeon), summing to 99 s.", "r²SCAN single point with band energies, 2 runs (6 atoms, 432 k-points): 5 s (bands at 476 k-points) and 6 s (bands at 1,260 k-points) on 16 vCPUs (AMD EPYC).", "BoltzTraP2, band interpolation and Boltzmann transport, 4 runs (6 atoms, 4 bands): from 7 s (196 irreducible k-points) to 15 s (1,260 irreducible k-points) on 4 vCPUs (AMD EPYC), summing to 39 s.", "Together these used 12 vCPU-minutes."]}}